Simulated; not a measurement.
{"formula": "Ba2BiAlSe5", "space_group": "Cmc2_1", "property": "dielectric response", "method": {"name": "r²SCAN perturbation theory for the field, and r²SCAN+rVV10 finite displacements for the vibrations, at 0 K", "program": "dft", "known_error": "In our tests of r²SCAN on salts of Pb or Bi, without spin–orbit coupling, the static permittivity was typically 17% from the measured one and up to 68% (12 crystals), and no electronic permittivity under 10 was compared with a measurement."}, "notes": ["r²SCAN can greatly overstate the polar distortion of a salt of Pb or Bi, and the frequencies and the static permittivity may then be well off.", "The indices and the reflectance, at normal incidence, hold well below the gap and above the vibrations, and the polarisability is by Clausius and Mossotti's relation. A single permittivity is a mean over directions, and the single index and the reflectance follow from the mean electronic permittivity. The principal indices are listed lowest first, and the birefringence is their spread.", "Tensors have x along a and y in the plane of a and b, and a Born tensor is that of the atom at its site's listed position, with a row for each direction of the field. An element's sites are numbered in the structure's order.", "The listed frequencies are harmonic, at Γ and transverse, with each degenerate set given once. Stability away from Γ wasn't calculated.", "The static permittivity is for a cell that keeps its shape, so it leaves out any part from a piezoelectric strain.", "The remaining notes are on the crystal's structure and ground state.", "Without spin–orbit coupling, the gap in r²SCAN+rVV10 of a compound of Pb, Bi or Po can be far wider than the real one, as it is in PbTe and Bi₂Te₃.", "With spin–orbit coupling a gap in r²SCAN+rVV10 is usually too narrow, so it needn't be nearer the real one than the gap without."], "structure": {"cell": {"a": 4.224, "b": 18.726, "c": 13.491}, "sites": [["Ba", "4a", 0, 0.1154, 0], ["Ba", "4a", 0, 0.1285, 0.3563], ["Bi", "4a", 0, 0.2039, 0.6538], ["Al", "4a", 0, 0.4461, 0.2657], ["Se", "4a", 0, 0.0299, 0.6722], ["Se", "4a", 0, 0.2911, 0.0091], ["Se", "4a", 0, 0.321, 0.3117], ["Se", "4a", 0, 0.3488, 0.6764], ["Se", "4a", 0, 0.4944, 0.9188]], "relaxed_in": "r²SCAN+rVV10", "starting_structure": "a calculated one from the Alexandria database"}, "values": {"static_permittivity": 19.6, "electronic_permittivity": 6.76, "ionic_permittivity": 12.8, "refractive_index": 2.6, "principal_refractive_indices": [2.483, 2.577, 2.736], "birefringence": 0.253, "reflectance_below_the_gap": 0.198, "electronic_polarisability_Å3_per_formula_unit": 41.9, "static_permittivity_tensor": [[26.9, 0, 0], [0, 17.2, 0], [0, 0, 14.7]], "electronic_permittivity_tensor": [[7.49, 0, 0], [0, 6.64, 0], [0, 0, 6.17]], "born_charges_e": [{"site": "Ba1", "mean": 2.78, "tensor": [[2.48, 0, 0], [0, 2.69, 0.34], [0, 0.52, 3.16]]}, {"site": "Ba2", "mean": 2.82, "tensor": [[2.68, 0, 0], [0, 2.92, -0.35], [0, 0.27, 2.87]]}, {"site": "Bi", "mean": 4.36, "tensor": [[6.08, 0, 0], [0, 3.92, -0.45], [0, -0.39, 3.08]]}, {"site": "Al", "mean": 2.34, "tensor": [[2.91, 0, 0], [0, 2.39, 0.25], [0, 0.6, 1.73]]}, {"site": "Se1", "mean": -2.25, "tensor": [[-2.72, 0, 0], [0, -2.73, 0.07], [0, -0.01, -1.31]]}, {"site": "Se2", "mean": -2.75, "tensor": [[-4.18, 0, 0], [0, -1.34, 0.19], [0, 0.17, -2.74]]}, {"site": "Se3", "mean": -2.76, "tensor": [[-3.41, 0, 0], [0, -2.23, -0.28], [0, -0.43, -2.63]]}, {"site": "Se4", "mean": -2.4, "tensor": [[-1.9, 0, 0], [0, -3.11, -0.25], [0, -0.05, -2.2]]}, {"site": "Se5", "mean": -2.14, "tensor": [[-1.94, 0, 0], [0, -2.51, -0.03], [0, 0.16, -1.96]]}], "infrared_active_frequencies_cm-1": [27, 40, 40, 49, 51, 62, 63, 64, 72, 74, 76, 81, 83, 86, 89, 90, 106, 109, 113, 115, 117, 118, 120, 130, 131, 133, 139, 144, 146, 153, 156, 159, 173, 173, 173, 181, 181, 253, 330, 336, 386, 396], "permittivity_that_each_adds": [0.29, 0.0, 0.0, 1.47, 1.61, 0.07, 0.02, 1.16, 0.02, 0.06, 2.61, 0.65, 0.01, 0.04, 0.85, 0.1, 0.0, 0.1, 0.1, 0.05, 0.01, 0.0, 0.03, 0.38, 0.37, 0.62, 0.32, 0.47, 0.41, 0.0, 0.13, 0.01, 0.13, 0.03, 0.0, 0.01, 0.0, 0.41, 0.15, 0.0, 0.07, 0.01], "other_optical_frequencies_cm-1": [39, 58, 62, 78, 99, 123, 126, 140, 252], "highest_polar_longitudinal_frequency_cm-1": 397}, "ground_state": {"method": "r²SCAN+rVV10", "program": "dft", "energy_above_hull_meV_per_atom": 0, "magnetic_order": "none"}, "notes_on_the_results": {"notes": ["Of the 12.8 that the ions add to the mean permittivity, 2.61 comes from the vibration at 76 cm⁻¹ (kinetic energy 68% Se and 20% Ba), 1.61 from that at 51 cm⁻¹ (68% Bi, 20% Ba and 11% Se) and 1.47 from that at 49 cm⁻¹ (68% Se and 24% Ba). The lowest vibration that adds 0.1 or more is at 27 cm⁻¹ (60% Se and 28% Bi), and adds 0.29. The polar vibrations' mean frequency, weighted by what each adds and taken over inverse squares, is 68 cm⁻¹.", "The lowest optical vibration's kinetic energy is 60% Se and 28% Bi, and the highest one's 83% Al and 17% Se."]}, "run_times": {"this_property": ["r²SCAN+rVV10 finite-difference Γ-point phonons with their ground state (18 atoms, 40 k-points): 4.5 min on 16 vCPUs (Intel Xeon).", "r²SCAN DFPT permittivity and Born charges with their ground state (18 atoms, 40 k-points, further k-points of its own for the field's response): 81 s on 16 vCPUs (AMD EPYC).", "Together these used 94 vCPU-minutes."]}}